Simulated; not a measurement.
{"formula": "Y6ZnSi2", "space_group": "Immm", "property": "orbital make-up of the electronic states", "method": {"name": "r²SCAN, with Löwdin's projections of the states", "program": "our DFT code", "known_error": "In our tests on 61 crystals, our DFT code and VASP agreed within 0.05 eV on a centre and 1 point on a share nine times in ten, but another choice of orbitals often changes a share by 10 to 60% of itself, and typically moves a centre by 0.1 eV, or by 0.3 for an early metal's d and 0.7 for a metal's p."}, "notes": ["Our DFT code projects the states on free atoms' orbitals, made orthogonal by Löwdin's method, and our own script averages over energy, so counts and shares are approximate.", "A shell's centre is the mean energy of the middle 80% of its filled states, over all its element's atoms, and its marks are the means around their 10% and 90% points. Its count includes its share of the bonds, so a formally empty shell has one too.", "In our tests against measurement (in arXiv:1505.05245 and arXiv:2007.11150), r²SCAN put the d states of Zn and Cd 1.6 to 3.2 eV too high.", "Energies are from the Fermi level, and states are counted down to −17 eV. A shell may have gaps between its marks, so its centre is a mean and needn't be a level. Weight in a distant band can pull a mark far out, and the centre too.", "Densities of states are of both spins, and are converged to about 5%, except beside narrow peaks and in dips. Those at the Fermi level are averaged over about 0.1 eV, so beside a steep edge they take in its tail.", "The rest of the states lies in shells that aren't named, such as most elements' outer s, or in no orbital, as between the atoms. Most metals' empty p shells aren't projected on, so their neighbours' counts and shares take in part of that weight.", "The d shell of Y is wide enough to take in part of the neighbours' states, so its weight in the filled states and at the Fermi level can be too high."], "values": {"filled_shells": {"Y 4d": {"electrons_per_atom": 2.1, "centre_eV": -1.5, "lower_mark_eV": -4.6, "upper_mark_eV": -0.3}, "Zn 3d": {"electrons_per_atom": 9.9, "centre_eV": -6.94, "lower_mark_eV": -7.2, "upper_mark_eV": -6.7}, "Si 3p": {"electrons_per_atom": 3.2, "centre_eV": -2.56, "lower_mark_eV": -4.6, "upper_mark_eV": -1.0}}, "states_at_the_fermi_level_per_eV_per_atom": 0.54, "mean_states_per_eV_per_atom_in_ranges_from_the_fermi_level": {"−1.5 to 0 eV": 0.78, "−0.3 to 0 eV": 0.48, "0 to 0.3 eV": 0.83, "0 to 1.5 eV": 0.94}, "shares_at_the_fermi_level_percent": {"Y 4d": 82, "Si 3p": 6, "the rest": 12}, "states_at_the_fermi_level_per_eV_per_atom_of_its_element": {"Y 4d": 0.66, "Zn 3d": 0.015, "Si 3p": 0.15}}, "structure": {"cell": {"a": 9.551, "b": 9.601, "c": 10.17}, "sites": [["Y", "8l", 0, 0.2985, 0.3248], ["Y", "8m", 0.1931, 0, 0.2498], ["Y", "8n", 0.1755, 0.2661, 0], ["Zn", "2a", 0, 0, 0], ["Zn", "2c", 0.5, 0.5, 0], ["Si", "4e", 0.3509, 0, 0], ["Si", "4j", 0.5, 0, 0.383]], "relaxed_in": "r²SCAN", "starting_structure": "a guess, made by putting other elements into a known structure and scaling its cell"}, "ground_state": {"method": "r²SCAN", "program": "our DFT code", "energy_above_hull_meV_per_atom": 24, "magnetic_order": "none"}, "notes_on_the_results": {"notes": ["Within 1.5 eV of the Fermi level the density of states, per eV and atom and averaged over about 0.1 eV, is highest (1.15) at +1.45 eV. Within 1.5 eV of the Fermi level it is lowest (0.48) at −0.20 eV."]}, "run_times": {"this_property": ["Our DFT code, r²SCAN single point with density of states (18 atoms, 6×6×6 k-mesh, 10×10×10 k-mesh for the density of states): 60 s on 16 vCPUs (AMD EPYC)."]}}